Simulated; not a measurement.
{"formula": "Hf2CrAl3", "space_group": "P6_3/mmc", "property": "electric field gradients and quadrupole couplings", "method": {"name": "r²SCAN", "program": "dft", "known_error": "In our tests on 74 crystals, none a known magnet or with a U, 83 quadrupole couplings lay typically 10% from the measured ones, but small ones can be far off, and in four salts with nearly degenerate d orbitals Fe's Mössbauer splittings were mostly 1.6 to 3 times too large."}, "notes": ["The gradients are for atoms at rest. Vzz is the tensor's principal value of largest size. A coupling is the size of eQVzz/h, for the isotope's tabulated quadrupole moment Q (Stone, IAEA, INDC(NDS)-0833, 2021).", "Spin–orbit coupling is left out, which can move the gradients at and beside Hf. In our tests it moved some heavy elements' by next to nothing, and Bi's in Bi₂Se₃ by over half.", "The gradients are those of the magnetic state, whose order, uneven filling of the orbitals or slight distortion can give a site a gradient or an asymmetry that the structure's symmetry forbids. Where it makes a site's atoms differ, the largest is given. An NQR line leaves out the hyperfine field of that order, which would split it.", "The remaining notes are on the crystal's structure and ground state.", "r²SCAN can give a metal moments that are too large, or that the real one lacks, and can choose the wrong order."], "caution": "Some of these results are doubtful; see the notes after them.", "structure": {"cell": {"a": 5.285, "c": 8.513}, "sites": [["Hf", "4f", "1/3", "2/3", 0.0553], ["Cr", "2a", 0, 0, 0], ["Al", "6h", 0.8305, 0.661, 0.25]], "relaxed_in": "r²SCAN", "starting_structure": "a calculated one from the Alexandria database"}, "values": {"sites": {"Hf": {"Vzz_1e21_V_per_m2": 2.87, "asymmetry": 0.0, "isotope": "177Hf", "quadrupole_coupling_size_MHz": 234, "highest_NQR_line_MHz": 50.1}, "Cr": {"Vzz_1e21_V_per_m2": 2.72, "asymmetry": 0.0, "isotope": "53Cr", "quadrupole_coupling_size_MHz": 9.88, "highest_NQR_line_MHz": 4.94}, "Al": {"Vzz_1e21_V_per_m2": -1.54, "asymmetry": 0.32, "Vzz_axis": "along c", "isotope": "27Al", "quadrupole_coupling_size_MHz": 5.46, "highest_NQR_line_MHz": 1.61}}}, "ground_state": {"method": "r²SCAN", "program": "dft", "energy_above_hull_meV_per_atom": 0, "magnetic_order": "ferromagnetic"}, "notes_on_the_results": {"notes": ["By Löwdin's projections, Al's p orbital along the axis of Vzz holds 0.96 electrons, and the two across it 0.77 each on average. These counts move charge from anions to cations, so they compare only between sites with like neighbours, and to about 0.03 electron. In our tests an imbalance of under 0.2 electron followed the gradient poorly.", "At Hf and Cr, a coarser mesh of k-points may change the gradient by up to a quarter, or by 0.04 × 10²¹ V/m² where it is small."]}, "run_times": {"this_property": ["r²SCAN single point with electric field gradients, 2 runs (12 atoms, spin-polarised): 20 s (600 k-points) and 34 s (1,152 k-points) on 16 vCPUs (AMD EPYC).", "r²SCAN single point (12 atoms, 864 k-points, spin-polarised): 29 s on 16 vCPUs (AMD EPYC).", "Together these used 22 vCPU-minutes."]}}